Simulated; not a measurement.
{"material": "amorphous Zn₅₅Al₂₆In₁₃Si₆ oxide", "nominal_atomic_percent": {"Al": 11.53, "In": 5.76, "O": 55.65, "Si": 2.66, "Zn": 24.39}, "how_its_cells_were_made": "The learned potential PET-MAD-S 1.6 cooled 6 melts of about 102 atoms (starting temperature 3000 to 3400 K) at 66 to 76 K/ps, with its pressure corrected to DFT's, to 45% of their starting temperature, and then to 300 K in a few ps. VASP, in r²SCAN+rVV10 without spin, then relaxed each glass's atoms and volume at 0 K. Springs kept the hot anions from pairing. So fast a quench leaves more disorder than a real glass has, and the composition may really crystallise or unmix.", "cells": 6, "density": {"method": "The volume that VASP's r²SCAN+rVV10 gave after the learned potential's quench.", "known_error": "It was 4% from the measured density (root mean square) in 45 oxide glasses and dense films.", "g_per_cm3": 4.83}, "thermal_conductivity": {"method": "Calculated by the harmonic theory of Allen and Feldman, in r²SCAN+rVV10 without spin, by our plane-wave PAW DFT code. That relaxed each cell's atoms again at its volume, to 0.003 eV/Å, and found its force constants by perturbation theory, at 500 eV and Γ. They were interpolated to 4×4×4 wavevectors, with the long-ranged forces of the Born charges. A mode's diffusivity sums its couplings to the others by the heat flux, and we gave that sum's delta function a Gaussian's standard deviation of 1.1 to 1.2 meV, which is four spacings of the lower half of the modes. The modes have Bose–Einstein statistics, and the structure is frozen at every temperature. Anharmonicity, the long free paths of sound waves, any electrons' heat and a film's interfaces are left out.", "known_error": "It usually reads low, and it failed its check on films. For about 55 bulk oxide glasses at room temperature, it gave a median 0.8 of the measured value, and 0.65 to 1.1 for eight in ten. About a quarter of those were measured as diffusivities, which we multiplied by our own heat capacities. For 19 oxide and nitride films the median was 0.8 too, but that range was 0.5 to 1.6, and it predicted the changes between one laboratory's films no better than assuming none. In–Zn and In–Ga–Zn oxides read 0.45 to 0.75, and no oxide of Hf or Zr could be checked. Other temperatures are nearly unchecked, and the cold values can be much lower still, as Si₃N₄'s was at 100 K.", "numerical_tests": "In tests on three to fourteen oxide cells each, other k-points, a higher cutoff or HSE06 moved the value at 300 K by under 2%. Twice the atoms moved Al₂O₃'s by 2%, and SiO₂'s by −1 ± 8%. VASP's force constants, with our own sum, agreed within 3% in two cells.", "cautions": ["Some of these results are doubtful; see the notes after them."], "at_300_k_w_per_m_k": 0.738, "its_standard_error_over_the_cells": 0.01, "by_cell_at_300_k_w_per_m_k": {"1": 0.707, "2": 0.763, "3": 0.747, "4": 0.758, "5": 0.71, "6": 0.742}, "thermal_diffusivity_at_300_k_mm2_per_s": 0.292, "by_temperature_w_per_m_k": {"100 K": 0.41, "150 K": 0.54, "200 K": 0.63, "250 K": 0.693, "300 K": 0.738, "400 K": 0.793, "500 K": 0.824, "600 K": 0.842}, "notes_on_the_results": {"cautions": ["In cell 4, some interpolated modes away from Γ are imaginary, and are left out."]}}, "minimum_thermal_conductivity": {"method": "Cahill and Pohl's formula, for comparison, with the speeds of sound from Voigt's averages of VASP's r²SCAN+rVV10 elastic constants. For those a learned potential proposed how the ions follow a strain.", "known_error": "For about 75 oxides and nitrides, the value at 300 K was a median 1.0 times the measured one, and 0.7 to 1.6 for eight in ten. Such cells' Young's moduli average about a fifth under the measured ones, so the speeds are probably a tenth low.", "longitudinal_and_transverse_speeds_km_per_s": [5.47, 2.8], "at_300_k_w_per_m_k": 1.0, "at_high_temperature_w_per_m_k": 1.2}, "thermodynamics": {"method": "Our harmonic sums over the same r²SCAN+rVV10 modes of our DFT code, at constant volume.", "known_error": "They weren't checked against measurements. They leave out anharmonicity, expansion, the glass transition and the configurational entropy.", "heat_capacity_j_per_g_k": {"100 K": 0.226, "150 K": 0.33, "200 K": 0.413, "250 K": 0.476, "300 K": 0.523, "400 K": 0.586, "500 K": 0.623, "600 K": 0.646}, "vibrational_entropy_at_300_k_j_per_k_and_mole_of_atoms": 20.0, "zero_point_energy_mev_per_atom": 71.0}, "vibrations": {"method": "Our sums over the same harmonic r²SCAN+rVV10 modes and Allen–Feldman diffusivities of our DFT code, with the cells pooled. A participation ratio is 1 where all atoms share a mode's energy equally.", "known_error": "They weren't checked against measurements. In four cells of various glasses, VASP's wavenumbers agreed within about 5 cm⁻¹ (root mean square). So small a cell describes the lowest band poorly, and overstates a localised mode's participation ratio.", "columns": ["per cent of the modes", "their mean diffusivity in mm²/s", "per cent of the conductivity at 300 K", "their mean participation ratio at Γ", "per cent of the infrared intensity at Γ, by the Born charges of every cell"], "by_wavenumber_per_cm": {"0 to 100": [10.0, 0.503, 23.0, 0.23, 1.3], "100 to 200": [20.4, 0.364, 33.0, 0.33, 4.7], "200 to 300": [13.7, 0.268, 15.2, 0.38, 8.0], "300 to 400": [12.9, 0.217, 10.2, 0.34, 12.3], "400 to 500": [12.0, 0.219, 8.4, 0.29, 19.0], "500 to 600": [10.9, 0.194, 5.7, 0.23, 15.3], "600 to 700": [7.7, 0.15, 2.6, 0.16, 10.9], "700 to 800": [5.9, 0.117, 1.2, 0.11, 11.6], "800 to 900": [4.0, 0.103, 0.6, 0.07, 9.4], "900 to 1000": [1.9, 0.076, 0.2, 0.05, 5.1], "1000 to 1100": [0.6, 0.041, 0.0, 0.03, 2.3]}}, "dielectric_response": {"method": "Perturbation theory in r²SCAN+rVV10 by our DFT code, on a shifted 2×2×2 mesh, with the ions' part from the harmonic modes at Γ. One soft mode can dominate that part in a cell, so these are medians over every cell.", "known_error": "These weren't themselves checked against measurements. In 356 oxide cells both constants were a median 2% above those of a method in VASP, whose static constant erred by about 25% against measured oxides. That one was 1.6 to 1.8 times too high for five of nine films with much La or Zr, and only 0.4 to 0.6 of the four highest measured constants, those of Nb₂O₅, SrTa₂O₆, LaLuO₃ and a bismuth borate.", "electronic_dielectric_constant": 3.55, "static_dielectric_constant": 10.9, "mean_born_charges_e": {"Al": 2.71, "In": 3.1, "O": -1.95, "Si": 3.24, "Zn": 2.08}}, "run_times": ["r²SCAN+rVV10 relaxation, perturbation theory with a field and Allen–Feldman sums in our DFT code, 6 runs (97 to 104 atoms): 444 to 561 s each on 16 vCPUs (AMD EPYC)."]}